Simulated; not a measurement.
{"material": "Mo₀.₇₅W₀.₂₅S₂ on WSe₂", "family": "stacked monolayers of transition-metal dichalcogenides", "design": {"first": "WSe2", "second": "Mo0.75W0.25S2"}, "what": "The band offsets of one monolayer on another. The barrier for an electron is the second sheet's conduction edge less the first's, and for a hole the first's valence edge less the second's. Where a sheet's two faces are of different elements, the one named last faces the other sheet. A polar sheet's free structure may be given either way up. No sheet's stability was tested. Structures are Cartesian, in Å.", "method": "Each free sheet is relaxed in r²SCAN+rVV10 within its structure type, after a rough relaxation in PBEsol. Its band edges against the vacuum are HSE06's, with r²SCAN's shift by spin–orbit coupling. A slightly strained common cell, relaxed in r²SCAN+rVV10, adds the dipole that joining makes. It stands for a twisted or incommensurate stack, on which the spacing and binding depend. The sheets' mixing of states and screening of each other are left out, as are excitons, and an alloy is one ordered cell. All is in VASP, without spin polarisation.", "check_against_measurements": {"summary": "Five measured barriers for electrons, all between dichalcogenides of Mo, W or Pt, were missed by 0.07 eV on average, and the difference between two that share a sheet by 0.13 eV, against 0.29 for predicting no change. Three are differences of excitons' energies that neglect their binding, so are probably too small (Baranowski 2017, Catanzaro 2023, Zhao 2024), one is converted from a valence offset (Li 2021, with Goryca 2019's gaps), and the only one from tunnelling spectra was missed by 0.26 eV (Zhang 2025). No polar sheet, no sheet of Zr, Hf or Pd, and no gap or binding energy was checked.", "properties": {"barrier for electrons": {"bar": "missed, with only five measured junctions and four independent changes, where it asks for six of each (their error in a change was 0.13 eV, against 0.29 for predicting none)", "least_change_taken_as_resolved": "0.3 eV"}}, "failed": {"barrier for holes": "an error in a change of 1.12 eV, against a bar of 0.35 and 1.07 for predicting no change, mostly through three doubtful measurements among nine"}}, "first": {"name": "WSe2", "formula": "WSe2", "structure_type": "trigonal prisms, like MoS₂", "edges_against_the_facing_vacuum_eV": {"r2SCAN": {"valence": -5.308, "conduction": -3.622}, "HSE06": {"valence": -5.493, "conduction": -3.472}, "HSE06_with_spin_orbit_shift": {"valence": -5.248, "conduction": -3.527}}, "edges_in_this_cell's_zone": ["K", "K"], "gap_eV": 1.72, "least_direct_gap_eV": 1.72, "vacuum_rise_from_far_to_facing_side_eV": -0.0, "before_relaxing": {"symbols": ["Se", "W", "Se"], "cell": [[3.3667, 0.0, 0.0], [-1.68335, 2.915648, 0.0], [0.0, 0.0, 17.362545]], "positions": [[-0.0, 1.943765, 7.0], [0.0, 0.0, 8.681272], [-0.0, 1.943765, 10.362545]]}, "relaxed": {"symbols": ["Se", "W", "Se"], "cell": [[3.304491, 0.0, 0.0], [-1.652245, 2.861773, 0.0], [0.0, 0.0, 17.333978]], "positions": [[-0.0, 1.907849, 7.0], [-0.0, 0.0, 8.666989], [-0.0, 1.907849, 10.333978]]}}, "second": {"name": "Mo0.75W0.25S2", "formula": "Mo3WS8", "structure_type": "trigonal prisms, with the metals ordered in a 2×2 cell", "edges_against_the_facing_vacuum_eV": {"r2SCAN": {"valence": -6.063, "conduction": -4.268}, "HSE06": {"valence": -6.303, "conduction": -4.122}, "HSE06_with_spin_orbit_shift": {"valence": -6.196, "conduction": -4.132}}, "edges_in_this_cell's_zone": ["K", "K"], "gap_eV": 2.064, "least_direct_gap_eV": 2.064, "vacuum_rise_from_far_to_facing_side_eV": 0.0, "before_relaxing": {"symbols": ["S", "Mo", "S", "S", "Mo", "S", "S", "Mo", "S", "S", "W", "S"], "cell": [[6.3142, 0.0, 0.0], [-3.1571, 5.468258, 0.0], [0.0, 0.0, 17.153204]], "positions": [[-0.0, 1.822753, 7.0], [0.0, 0.0, 8.576602], [-0.0, 1.822753, 10.153204], [-1.57855, 4.556881, 7.0], [-1.57855, 2.734129, 8.576602], [-1.57855, 4.556881, 10.153204], [3.1571, 1.822753, 7.0], [3.1571, 0.0, 8.576602], [3.1571, 1.822753, 10.153204], [1.57855, 4.556881, 7.0], [1.57855, 2.734129, 8.576602], [1.57855, 4.556881, 10.153204]]}, "relaxed": {"symbols": ["S", "Mo", "S", "S", "Mo", "S", "S", "Mo", "S", "S", "W", "S"], "cell": [[6.349669, 0.0, 0.0], [-3.174834, 5.498974, 0.0], [0.0, 0.0, 17.115936]], "positions": [[0.002438, 1.834399, 7.001207], [-3.170105, 5.496244, 8.557968], [0.002438, 1.834399, 10.114729], [-1.587417, 4.582479, 7.0], [-1.587417, 2.754948, 8.557968], [-1.587417, 4.582479, 10.115936], [3.172396, 1.834399, 7.001207], [-0.00473, 5.496244, 8.557968], [3.172396, 1.834399, 10.114729], [1.587417, 4.579663, 7.001207], [1.587417, 2.749487, 8.557968], [1.587417, 4.579663, 10.114729]]}}, "alignment": "type II, with electrons in Mo₀.₇₅W₀.₂₅S₂ and holes in WSe₂, 1.16 eV apart", "barriers_from_first_into_second_eV": {"electron": -0.557, "hole": 0.901}, "stack": {"principal_strains": [[0.0084, 0.0084], [-0.0082, -0.0082]], "spacing_A": 3.487, "rigid_binding_meV_per_A2": 17.69, "rise_of_second_sheet_by_the_dipole_eV": 0.048, "before_relaxing": {"symbols": ["Se", "W", "Se", "Se", "W", "Se", "Se", "W", "Se", "Se", "W", "Se", "Se", "W", "Se", "Se", "W", "Se", "Se", "W", "Se", "Se", "W", "Se", "Se", "W", "Se", "Se", "W", "Se", "Se", "W", "Se", "Se", "W", "Se", "Se", "W", "Se", "Se", "W", "Se", "Se", "W", "Se", "Se", "W", "Se", "Se", "W", "Se", "Se", "W", "Se", "Se", "W", "Se", "Se", "W", "Se", "Se", "W", "Se", "Se", "W", "Se", "Se", "W", "Se", "Se", "W", "Se", "Se", "W", "Se", "S", "Mo", "S", "S", "Mo", "S", "S", "Mo", "S", "S", "W", "S", "S", "Mo", "S", "S", "Mo", "S", "S", "Mo", "S", "S", "W", "S", "S", "Mo", "S", "S", "Mo", "S", "S", "Mo", "S", "S", "W", "S", "S", "Mo", "S", "S", "Mo", "S", "S", "Mo", "S", "S", "W", "S", "S", "Mo", "S", "S", "Mo", "S", "S", "Mo", "S", "S", "W", "S", "S", "Mo", "S", "S", "Mo", "S", "S", "Mo", "S", "S", "W", "S", "S", "Mo", "S", "S", "Mo", "S", "S", "Mo", "S", "S", "W", "S"], "cell": [[16.661627, 0.0, 0.0], [-8.330812, 14.42939, 0.0], [0.0, 0.0, 23.788914]], "positions": [[-0.0, 1.923919, 7.0], [0.0, 0.0, 8.666989], [-0.0, 1.923919, 10.333978], [-1.666163, 4.809797, 7.0], [-1.666162, 2.885878, 8.666989], [-1.666163, 4.809797, 10.333978], [-3.332325, 7.695675, 7.0], [-3.332325, 5.771756, 8.666989], [-3.332325, 7.695675, 10.333978], [-4.998487, 10.581553, 7.0], [-4.998487, 8.657634, 8.666989], [-4.998487, 10.581553, 10.333978], [-6.66465, 13.467431, 7.0], [-6.66465, 11.543512, 8.666989], [-6.66465, 13.467431, 10.333978], [3.332325, 1.923919, 7.0], [3.332325, 0.0, 8.666989], [3.332325, 1.923919, 10.333978], [1.666163, 4.809797, 7.0], [1.666163, 2.885878, 8.666989], [1.666163, 4.809797, 10.333978], [0.0, 7.695675, 7.0], [0.0, 5.771756, 8.666989], [0.0, 7.695675, 10.333978], [-1.666162, 10.581553, 7.0], [-1.666162, 8.657634, 8.666989], [-1.666162, 10.581553, 10.333978], [-3.332325, 13.467431, 7.0], [-3.332324, 11.543512, 8.666989], [-3.332325, 13.467431, 10.333978], [6.66465, 1.923919, 7.0], [6.664651, 0.0, 8.666989], [6.66465, 1.923919, 10.333978], [4.998488, 4.809797, 7.0], [4.998488, 2.885878, 8.666989], [4.998488, 4.809797, 10.333978], [3.332326, 7.695675, 7.0], [3.332326, 5.771756, 8.666989], [3.332326, 7.695675, 10.333978], [1.666163, 10.581553, 7.0], [1.666163, 8.657634, 8.666989], [1.666163, 10.581553, 10.333978], [1e-06, 13.467431, 7.0], [1e-06, 11.543512, 8.666989], [1e-06, 13.467431, 10.333978], [9.996976, 1.923919, 7.0], [9.996976, 0.0, 8.666989], [9.996976, 1.923919, 10.333978], [8.330813, 4.809797, 7.0], [8.330814, 2.885878, 8.666989], [8.330813, 4.809797, 10.333978], [6.664651, 7.695675, 7.0], [6.664651, 5.771756, 8.666989], [6.664651, 7.695675, 10.333978], [4.998489, 10.581553, 7.0], [4.998489, 8.657634, 8.666989], [4.998489, 10.581553, 10.333978], [3.332326, 13.467431, 7.0], [3.332326, 11.543512, 8.666989], [3.332326, 13.467431, 10.333978], [13.329301, 1.923919, 7.0], [13.329301, 0.0, 8.666989], [13.329301, 1.923919, 10.333978], [11.663139, 4.809797, 7.0], [11.663139, 2.885878, 8.666989], [11.663139, 4.809797, 10.333978], [9.996976, 7.695675, 7.0], [9.996976, 5.771756, 8.666989], [9.996976, 7.695675, 10.333978], [8.330814, 10.581553, 7.0], [8.330814, 8.657634, 8.666989], [8.330814, 10.581553, 10.333978], [6.664651, 13.467431, 7.0], [6.664652, 11.543512, 8.666989], [6.664651, 13.467431, 10.333978], [9.23313, 6.697054, 16.787707], [11.0175, 2.235435, 15.230946], [9.23313, 6.697054, 13.674185], [9.83093, 3.605568, 16.788914], [10.424215, 5.318236, 15.230946], [9.83093, 3.605568, 13.672978], [6.26241, 7.726141, 16.787707], [8.051075, 3.263035, 15.230946], [6.26241, 7.726141, 13.674185], [6.856554, 4.638878, 16.787707], [7.450698, 6.354024, 15.230946], [6.856554, 4.638878, 13.674185], [10.423246, 0.513029, 16.787707], [3.876804, 10.480801, 15.230946], [10.423246, 0.513029, 13.674185], [2.690233, 11.850934, 16.788914], [3.283519, 13.563602, 15.230946], [2.690233, 11.850934, 13.672978], [7.452526, 1.542117, 16.787707], [0.910378, 11.508401, 15.230946], [7.452526, 1.542117, 13.674185], [-0.284142, 12.884244, 16.787707], [8.640814, 0.17, 15.230946], [-0.284142, 12.884244, 13.674185], [3.28255, 8.758395, 16.787707], [5.06692, 4.296777, 15.230946], [3.28255, 8.758395, 13.674185], [3.880349, 5.66691, 16.788914], [4.473634, 7.379577, 15.230946], [3.880349, 5.66691, 13.672978], [0.311829, 9.787483, 16.787707], [2.100494, 5.324376, 15.230946], [0.311829, 9.787483, 13.674185], [0.905973, 6.70022, 16.787707], [1.500117, 8.415366, 15.230946], [0.905973, 6.70022, 13.674185], [4.472665, 2.574371, 16.787707], [-2.073777, 12.542143, 15.230946], [4.472665, 2.574371, 13.674185], [-3.260347, 13.912276, 16.788914], [5.66375, 1.195553, 15.230946], [-3.260347, 13.912276, 13.672978], [1.501945, 3.603458, 16.787707], [-5.040202, 13.569742, 15.230946], [1.501945, 3.603458, 13.674185], [2.096089, 0.516195, 16.787707], [2.690233, 2.231341, 15.230946], [2.096089, 0.516195, 13.674185], [-2.668031, 10.819737, 16.787707], [-0.883661, 6.358118, 15.230946], [-2.668031, 10.819737, 13.674185], [-2.070232, 7.728251, 16.788914], [-1.476946, 9.440919, 15.230946], [-2.070232, 7.728251, 13.672978], [-5.638752, 11.848824, 16.787707], [-3.850087, 7.385718, 15.230946], [-5.638752, 11.848824, 13.674185], [11.617019, 8.761561, 16.787707], [-4.450463, 10.476707, 15.230946], [11.617019, 8.761561, 13.674185], [-1.477915, 4.635712, 16.787707], [16.968081, 0.174094, 15.230946], [-1.477915, 4.635712, 13.674185], [15.78151, 1.544227, 16.788914], [-0.286831, 3.256894, 15.230946], [15.78151, 1.544227, 13.672978], [12.212991, 5.6648, 16.787707], [14.001656, 1.201693, 15.230946], [12.212991, 5.6648, 13.674185], [12.807135, 2.577537, 16.787707], [13.401279, 4.292683, 15.230946], [12.807135, 2.577537, 13.674185], [8.043015, 12.881078, 16.787707], [9.827385, 8.41946, 15.230946], [8.043015, 12.881078, 13.674185], [8.640814, 9.789593, 16.788914], [9.2341, 11.50226, 15.230946], [8.640814, 9.789593, 13.672978], [5.072294, 13.910166, 16.787707], [6.860959, 9.447059, 15.230946], [5.072294, 13.910166, 13.674185], [5.666438, 10.822903, 16.787707], [6.260582, 12.538049, 15.230946], [5.666438, 10.822903, 13.674185]]}, "relaxed": {"symbols": ["Se", "W", "Se", "Se", "W", "Se", "Se", "W", "Se", "Se", "W", "Se", "Se", "W", "Se", "Se", "W", "Se", "Se", "W", "Se", "Se", "W", "Se", "Se", "W", "Se", "Se", "W", "Se", "Se", "W", "Se", "Se", "W", "Se", "Se", "W", "Se", "Se", "W", "Se", "Se", "W", "Se", "Se", "W", "Se", "Se", "W", "Se", "Se", "W", "Se", "Se", "W", "Se", "Se", "W", "Se", "Se", "W", "Se", "Se", "W", "Se", "Se", "W", "Se", "Se", "W", "Se", "Se", "W", "Se", "S", "Mo", "S", "S", "Mo", "S", "S", "Mo", "S", "S", "W", "S", "S", "Mo", "S", "S", "Mo", "S", "S", "Mo", "S", "S", "W", "S", "S", "Mo", "S", "S", "Mo", "S", "S", "Mo", "S", "S", "W", "S", "S", "Mo", "S", "S", "Mo", "S", "S", "Mo", "S", "S", "W", "S", "S", "Mo", "S", "S", "Mo", "S", "S", "Mo", "S", "S", "W", "S", "S", "Mo", "S", "S", "Mo", "S", "S", "Mo", "S", "S", "W", "S", "S", "Mo", "S", "S", "Mo", "S", "S", "Mo", "S", "S", "W", "S"], "cell": [[16.661627, 0.0, 0.0], [-8.330812, 14.42939, 0.0], [0.0, 0.0, 23.937317]], "positions": [[-0.000111, 1.923859, 7.000373], [0.00014, -0.000181, 8.659608], [0.003062, 1.925666, 10.316368], [-1.666177, 4.80976, 7.0], [-1.665717, 2.885482, 8.658146], [-1.667612, 4.810956, 10.311927], [-3.332253, 7.69553, 7.000448], [13.328237, 5.771933, 8.658228], [-3.335084, 7.69583, 10.318417], [-4.998487, 10.581695, 7.000505], [-4.998547, 8.657762, 8.658333], [-4.997429, 10.579741, 10.318979], [-6.664699, 13.467468, 7.000565], [9.997359, 11.54375, 8.659124], [-6.66475, 13.466312, 10.318764], [3.332223, 1.923773, 7.000492], [3.331582, -0.00014, 8.658883], [3.33102, 1.92404, 10.318514], [1.666033, 4.809881, 7.000428], [1.666465, 2.886507, 8.658556], [1.667278, 4.811695, 10.31806], [4.7e-05, 7.695677, 7.000551], [0.000331, 5.772533, 8.658632], [-0.001572, 7.696815, 10.31843], [-1.666068, 10.581527, 7.000373], [-1.666409, 8.657341, 8.659055], [-1.664011, 10.580958, 10.316693], [-3.332316, 13.467456, 7.000082], [-3.332014, 11.542447, 8.658265], [-3.332656, 13.464586, 10.312936], [6.664727, 1.92382, 7.000292], [6.664497, 0.000361, 8.658046], [6.661097, 1.925354, 10.315675], [4.998609, 4.809793, 7.000483], [4.997698, 2.885885, 8.658432], [4.998708, 4.808509, 10.318975], [3.33232, 7.69581, 7.00042], [3.332746, 5.771355, 8.658482], [3.332698, 7.692159, 10.317048], [1.666017, 10.581459, 7.000565], [1.66606, 8.657574, 8.659665], [1.667073, 10.581969, 10.318794], [-0.00014, 13.467424, 7.000188], [0.000541, 11.54355, 8.658886], [0.001827, 13.470486, 10.314264], [9.996943, 1.924076, 7.000536], [9.997653, 0.000645, 8.658412], [9.996905, 1.923677, 10.318675], [8.330824, 4.809727, 7.000587], [8.330777, 2.886131, 8.659487], [8.331679, 4.810359, 10.318844], [6.664636, 7.695687, 7.000061], [6.665034, 5.77096, 8.658728], [6.667127, 7.695498, 10.312653], [4.998489, 10.581422, 7.0002], [4.998131, 8.657153, 8.65825], [4.995178, 10.580939, 10.314614], [3.332275, 13.467395, 7.000502], [3.331549, 11.543815, 8.658542], [3.332325, 13.46778, 10.319785], [13.329382, 1.924015, 7.000262], [13.329337, -0.000711, 8.658454], [13.331181, 1.920825, 10.315585], [11.663054, 4.809756, 7.000406], [11.663138, 2.885291, 8.65889], [11.662012, 4.807468, 10.31671], [9.996788, 7.695603, 7.000444], [9.996803, 5.771951, 8.659322], [9.998629, 7.69802, 10.318149], [8.330767, 10.581596, 7.000303], [8.331521, 8.658288, 8.6582], [8.329652, 10.584145, 10.315654], [6.664798, 13.467341, 7.000538], [6.664046, 11.543911, 8.658618], [6.663256, 13.467852, 10.31872], [9.233927, 6.696734, 16.935989], [11.016787, 2.235307, 15.369717], [9.232919, 6.695773, 13.803357], [9.830913, 3.605841, 16.937062], [10.424712, 5.318438, 15.369097], [9.83207, 3.606339, 13.799916], [6.261397, 7.726805, 16.936376], [8.051116, 3.263248, 15.36887], [6.258696, 7.726988, 13.810232], [6.856526, 4.638195, 16.935699], [7.450696, 6.353245, 15.369956], [6.854121, 4.63789, 13.801704], [10.424003, 0.513121, 16.935486], [3.877495, 10.481182, 15.369913], [10.423975, 0.511379, 13.801819], [2.690406, 11.85078, 16.93676], [3.283703, 13.563706, 15.369521], [2.691122, 11.85161, 13.799786], [7.452278, 1.54273, 16.936217], [0.910574, 11.507705, 15.369593], [7.454841, 1.540569, 13.805424], [-0.285063, 12.883642, 16.935964], [8.641325, 0.169136, 15.369928], [-0.285264, 12.880343, 13.807029], [3.283385, 8.758765, 16.935906], [5.067001, 4.297391, 15.369401], [3.284348, 8.760724, 13.80409], [3.879593, 5.66723, 16.936842], [4.472306, 7.379838, 15.370557], [3.878837, 5.667171, 13.799586], [0.311573, 9.788479, 16.935311], [2.10011, 5.323625, 15.369464], [0.310012, 9.788187, 13.802358], [0.905395, 6.699012, 16.935728], [1.49997, 8.41552, 15.368525], [0.906912, 6.697063, 13.802888], [4.47374, 2.574796, 16.935399], [-2.07399, 12.541759, 15.371335], [4.475489, 2.576508, 13.803], [-3.260615, 13.912008, 16.937317], [5.664738, 1.196729, 15.370742], [-3.259798, 13.914826, 13.808453], [1.501287, 3.604146, 16.935977], [-5.041278, 13.57, 15.369931], [1.50255, 3.602046, 13.802595], [2.095574, 0.51523, 16.935695], [2.690816, 2.231161, 15.369653], [2.095833, 0.517356, 13.801987], [-2.666977, 10.820243, 16.936118], [-0.882883, 6.358153, 15.370279], [-2.670648, 10.821213, 13.804363], [-2.070309, 7.728234, 16.936656], [-1.477023, 9.441854, 15.369339], [-2.069213, 7.729156, 13.801856], [-5.639618, 11.849626, 16.935919], [-3.84983, 7.386254, 15.36983], [-5.640011, 11.850091, 13.80184], [-5.044906, 8.760666, 16.935621], [-4.451586, 10.476905, 15.369545], [-5.044141, 8.759529, 13.800324], [-1.476886, 4.635677, 16.936718], [0.306609, 0.173484, 15.368946], [-1.475761, 4.634769, 13.809814], [-0.879816, 1.544076, 16.937225], [-0.286454, 3.256034, 15.370825], [-0.883128, 1.542613, 13.803893], [12.212324, 5.665583, 16.935926], [14.000542, 1.201671, 15.370104], [12.214817, 5.668544, 13.804022], [12.806812, 2.577142, 16.93616], [13.401139, 4.293265, 15.37088], [12.804716, 2.578881, 13.806809], [8.043592, 12.881541, 16.935832], [9.828094, 8.417975, 15.369914], [8.045003, 12.88003, 13.801335], [8.641044, 9.79003, 16.9371], [9.234313, 11.502481, 15.369354], [8.642256, 9.786174, 13.805528], [5.071607, 13.91062, 16.935701], [6.861089, 9.447107, 15.371583], [5.070567, 13.911595, 13.801295], [5.666386, 10.822325, 16.936584], [6.261318, 12.538839, 15.369507], [5.669887, 10.823599, 13.806829]]}}, "run_times": ["r²SCAN+rVV10 relaxation of a free sheet in VASP, on 10×10 k-points (3 atoms): 314 s on 16 vCPUs (Intel Xeon).", "r²SCAN and HSE06 bands of a free sheet in VASP, on 18×18 k-points (3 atoms): 209 s on 16 vCPUs (Intel Xeon).", "r²SCAN bands of a free sheet with spin–orbit coupling in VASP, on 36×36 k-points (3 atoms): 575 s on 16 vCPUs (AMD EPYC).", "r²SCAN+rVV10 relaxation of a free sheet in VASP, on 5×5 k-points (12 atoms): 1,232 s on 16 vCPUs (AMD EPYC).", "r²SCAN and HSE06 bands of a free sheet in VASP, on 6×6 k-points (12 atoms): 206 s on 60 vCPUs (Intel Xeon).", "r²SCAN bands of a free sheet with spin–orbit coupling in VASP, on 6×6 k-points (12 atoms): 203 s on 60 vCPUs (Intel Xeon).", "r²SCAN+rVV10 search for the stack's spacing in VASP, on 2×2 k-points (159 atoms): 13,067 s on 60 vCPUs (AMD EPYC).", "r²SCAN+rVV10 relaxation of the stack in VASP, on 2×2 k-points (159 atoms): 6,935 s on 60 vCPUs (AMD EPYC).", "r²SCAN+rVV10 energy and dipole of the stack in VASP, on 2×2 k-points (159 atoms): 2,163 s on 60 vCPUs (Intel Xeon).", "r²SCAN+rVV10 energy and dipole of the stack's lower sheet in VASP, on 2×2 k-points (75 atoms): 1,870 s on 60 vCPUs (AMD EPYC).", "r²SCAN+rVV10 energy and dipole of the stack's upper sheet in VASP, on 2×2 k-points (84 atoms): 1,533 s on 60 vCPUs (AMD EPYC)."]}